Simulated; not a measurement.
{"formula": "PbPtF6", "space_group": "R-3m", "property": "effective masses", "method": {"name": "r²SCAN without spin–orbit coupling or phonons, as the bare bands' conductivity masses, averaged over each edge's carriers at 300 K", "program": "The DFT code and BoltzTraP2 26.3.1", "known_error": "We have no test on the edges of a gap that may lie between d levels, whose masses depend strongly on the functional."}, "notes": ["A carrier's mass is the harmonic mean over directions.", "The distance to the next band is the least at one k-point, among the states within 0.1 eV of the edge.", "Spin–orbit coupling on its heavy atoms can change the masses markedly.", "Coordinates of k are in the reciprocal axes of the conventional cell.", "The remaining notes are on the crystal's structure and ground state.", "A real form can lie above another if it is made at high pressure or temperature. DFT can also misrank two forms, as r²SCAN puts rutile above anatase, and hcp Co above bcc.", "In our tests on compounds of Rh, Ir, Pd, Pt or Au with oxygen or a halogen, the gap in r²SCAN was typically 30 to 50% narrower than HSE06's, which may itself be too wide.", "With spin–orbit coupling a gap in r²SCAN is usually too narrow, so it needn't be nearer the real one than the gap without."], "caution": "The crystal's structure or ground state is in some doubt; see the notes after the results.", "structure": {"cell": {"a": 7.294, "c": 7.094}, "sites": [["Pb", "3a", 0, 0, 0], ["Pt", "3b", 0, 0, 0.5], ["F", "18h", 0.1184, 0.8816, 0.6743]], "relaxed_in": "r²SCAN", "starting_structure": "a calculated one from the Materials Project"}, "values": {"electron_mass_mₑ": 0.88, "electron_density_of_states_mass_mₑ": 1.6, "effective_density_of_conduction_states_at_300_K_per_cm3": 5.2e+19, "conduction_bottom_at": "zone-boundary point k = (0, 1, 0.5)", "distance_to_the_next_conduction_band_eV": 0.0, "hole_mass_mₑ": 2.2, "hole_masses_by_direction_mₑ": {"in the ab plane": 4.9, "along c": 1.0}, "hole_density_of_states_mass_mₑ": 6.7, "effective_density_of_valence_states_at_300_K_per_cm3": 4.3e+20, "valence_top_at": "near k = (0.04, 0, 0.94)", "distance_to_the_next_valence_band_eV": 0.1}, "ground_state": {"method": "r²SCAN", "program": "dft", "energy_above_hull_meV_per_atom": 9, "magnetic_order": "none"}, "notes_on_the_results": {"notes": ["Two bands meet at the conduction bottom.", "The remaining notes are on the crystal's structure and ground state.", "The crystal lies 9 meV per atom above another structure of this formula, one from our own calculations in space group R-3."]}, "run_times": {"this_property": ["r²SCAN single point with band energies, 4 runs (8 atoms, 100 k-points): from 5 s (bands at 1 k-point) to 15 s (bands at 258 k-points) on 4 vCPUs (AMD EPYC), summing to 36 s.", "r²SCAN single point with band energies, 3 runs (8 atoms, 100 k-points): from 6 s (bands at 280 k-points) to 9 s (bands at 320 k-points) on 16 vCPUs (AMD EPYC), summing to 23 s.", "BoltzTraP2, band interpolation and Boltzmann transport (8 atoms, 5 bands, 660 irreducible k-points): 38 s on 4 vCPUs (AMD EPYC).", "Together these used 11 vCPU-minutes."]}}